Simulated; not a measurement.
{"formula": "SrZn2N2", "space_group": "P-3m1", "property": "Seebeck coefficient against doping and temperature", "of": {"carriers": "holes"}, "method": {"name": "Boltzmann equation at a constant relaxation time, on HSE06's bands with spin–orbit coupling, as our own script fitted them to its levels and r²SCAN's", "program": "The DFT code and BoltzTraP2 26.3.1", "known_error": "In our tests on 16 doped crystals with gaps under 1 eV in r²SCAN, it missed 66 measured coefficients by 20 μV/K in the median, and nine in ten by under 70."}, "notes": ["BoltzTraP2 interpolated the bands from 157 k-points that symmetry leaves distinct, and misses further points near the edges by about 2 meV.", "Each mass is that of one parabolic band with as many holes and the same conductivity or Seebeck coefficient.", "The values without an axis are for grains of all orientations side by side.", "While one sign of carrier conducts, the coefficient depends on how the relaxation time changes with energy, and not on its length. The second set of values has scattering in proportion to the density of states, which in doped crystals missed measurements by more, nearly always falling short, and sometimes had the wrong sign.", "Doping only moves the Fermi level in the static crystal's bands, which is crude at 10²¹ per cm³. Phonon drag and polarons are left out, and whether the crystal can be so doped or so heated isn't calculated."], "caution": "Some of these results are doubtful; see the notes after them.", "structure": {"cell": {"a": 3.528, "c": 6.224}, "sites": [["Sr", "1a", 0, 0, 0], ["Zn", "2d", "1/3", "2/3", 0.3714], ["N", "2d", "1/3", "2/3", 0.7232]], "relaxed_in": "r²SCAN", "starting_structure": "a calculated one from the Materials Project"}, "values": {"net_doping_per_cm3": [1e+18, 1e+19, 1e+20, 1e+21], "seebeck_coefficient_microvolt_per_K": {"300 K": [543, 347, 167, 62], "600 K": [652, 454, 264, 113], "900 K": [718, 520, 325, 154]}, "seebeck_coefficient_with_scattering_by_density_of_states_microvolt_per_K": {"300 K": [473, 279, 112, 30], "600 K": [577, 380, 192, 60], "900 K": [639, 441, 248, 90]}, "seebeck_coefficient_by_axis_microvolt_per_K": {"a": {"300 K": [540, 344, 163, 61], "600 K": [646, 449, 258, 111], "900 K": [713, 516, 321, 153]}, "c": {"300 K": [556, 360, 185, 65], "600 K": [672, 474, 282, 117], "900 K": [731, 533, 337, 156]}}, "conductivity_over_relaxation_time_1e18_per_ohm_m_s": {"300 K": [0.035, 0.34, 3.4, 29], "600 K": [0.032, 0.32, 3.1, 29], "900 K": [0.03, 0.3, 3.0, 28]}, "conductivity_over_relaxation_time_by_axis_1e18_per_ohm_m_s": {"a": {"300 K": [0.042, 0.42, 4.0, 32], "600 K": [0.037, 0.37, 3.6, 32], "900 K": [0.034, 0.34, 3.3, 30]}, "c": {"300 K": [0.02, 0.2, 2.1, 24], "600 K": [0.022, 0.22, 2.2, 23], "900 K": [0.022, 0.22, 2.2, 22]}}, "undoped_seebeck_coefficient_microvolt_per_K": {"900 K": -599}, "undoped_seebeck_coefficient_with_scattering_by_density_of_states_microvolt_per_K": {"900 K": -912}, "undoped_seebeck_coefficient_by_axis_microvolt_per_K": {"a": {"900 K": -560}, "c": {"900 K": -684}}, "undoped_conductivity_over_relaxation_time_1e18_per_ohm_m_s": {"900 K": 0.00021}, "undoped_conductivity_over_relaxation_time_by_axis_1e18_per_ohm_m_s": {"a": {"900 K": 0.00022}, "c": {"900 K": 0.0002}}, "undoped_carriers_of_each_sign_per_cm3": {"900 K": 1200000000000000.0}, "fermi_level_below_the_valence_band_top_eV": {"300 K": [-0.09, -0.03, 0.04, 0.21], "600 K": [-0.25, -0.13, 0.0, 0.19], "900 K": [-0.44, -0.26, -0.07, 0.16]}, "conductivity_mass_in_electron_masses": {"300 K": [0.82, 0.82, 0.84, 0.96], "600 K": [0.88, 0.88, 0.9, 0.98], "900 K": [0.94, 0.95, 0.95, 1.0]}, "seebeck_mass_in_electron_masses": {"300 K": [1.5, 1.5, 1.5, 2.1], "600 K": [1.7, 1.7, 1.8, 2.1], "900 K": [1.9, 1.9, 1.9, 2.1]}, "highest_power_factor_over_relaxation_time_1e10_W_per_m_K2_s": {"300 K": 11, "600 K": 36, "900 K": 65}, "doping_at_that_power_factor_per_cm3": {"300 K": 1e+21, "600 K": 1e+21, "900 K": 1e+21}, "seebeck_coefficient_at_that_power_factor_microvolt_per_K": {"300 K": 62, "600 K": 113, "900 K": 154}, "with_a_coefficient_of_at_least_100_microvolt_per_K": {"highest_power_factor_over_relaxation_time_1e10_W_per_m_K2_s": {"300 K": 10}, "doping_at_that_power_factor_per_cm3": {"300 K": 3e+20}, "seebeck_coefficient_at_that_power_factor_microvolt_per_K": {"300 K": 101}}, "gap_of_these_bands_eV": 1.65}, "ground_state": {"method": "r²SCAN", "program": "dft", "energy_above_hull_meV_per_atom": 0, "magnetic_order": "none"}, "notes_on_the_results": {"notes": ["The bands are r²SCAN's, corrected by a fit to HSE06's own levels at 69 k-points. Near the edges the fit misses a point that is left out of it by about 2 meV, on average.", "The bands have a gap of 1.65 eV, against a gap of 0.94 eV in r²SCAN with spin–orbit coupling.", "Within 0.3 eV of their top, the valence bands have maxima at Γ (one valley, shared by 2 bands) and at Γ (one valley, 0.15 eV lower).", "The undoped values hang on the gap, and the coefficient above all on the assumption that electrons and holes have the same relaxation time. At 900 K they hold only for a perfect crystal, since a real one's defects can outnumber so few carriers. At 900 K the coefficient can be tens of μV/K off, since the sums count no state over 18 kT from the Fermi level. At 300 and 600 K the gap is too wide for the sums to give them.", "The highest power factor is sought among the dopings of 10¹⁷ to 10²¹ per cm³ that give the coefficient the carriers' own sign, and leave the Fermi level within 0.5 eV of the gap. At 300, 600 and 900 K it is still rising at one of those limits. At 300 K its coefficient is under 100 μV/K in size, so the carriers' own conduction of heat would leave a poor thermoelectric.", "The remaining notes are on the crystal's structure and ground state.", "Learned potentials relaxed some other structures of this formula and put them higher, and DFT didn't calculate them, so one may still be lower.", "At its size, the gap in r²SCAN is typically 20 to 40% too narrow, by our tests, and can be under half the real one."]}, "run_times": {"this_property": ["r²SCAN+SOC single point with band energies, 2 runs (5 atoms, 320 k-points, bands at 76 k-points): 8 to 9 s each on 16 vCPUs (AMD EPYC).", "r²SCAN+SOC single point with band energies, 4 runs (5 atoms, 320 k-points): from 10 s (bands at 29 k-points) to 36 s (bands at 24 k-points) on 4 vCPUs, summing to 68 s.", "Gaussian-process model of a hybrid's correction to the bands, 3 runs: 1 to 2 s each on 4 vCPUs (AMD EPYC), summing to 4 s.", "HSE06+SOC single point with band energies, 2 runs (5 atoms, 144 k-points, light settings): 54 s (bands at 20 k-points) and 59 s (bands at 25 k-points) on 16 vCPUs.", "BoltzTraP2, band interpolation and Boltzmann transport (5 atoms, 6 bands, 157 irreducible k-points): 9 s on 4 vCPUs (AMD EPYC).", "BoltzTraP2, band interpolation and search for valleys (5 atoms, 6 bands, 157 irreducible k-points): 6 s on 4 vCPUs (AMD EPYC).", "Together these used 40 vCPU-minutes."]}}